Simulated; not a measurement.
{"formula": "YTi6Sn4", "space_group": "R-3m", "property": "Bader charges", "method": {"name": "r²SCAN, with Bader's analysis of the density", "program": "our DFT code", "known_error": "In our tests on over 100 crystals, our DFT code's and VASP's mean charges of an element differed by 0.01 e in the median, and by about 0.3 e at most, in perchlorates, where our DFT code's match a calculation with all the electrons."}, "notes": ["Sites are numbered by element in the order of the structure's list, and are given only where an element's atoms differ by 0.05 e or more.", "A Bader charge is not an oxidation state: in a salt it's usually smaller, and in an alloy it also counts how the atoms share the space.", "Our own script averages the atoms' charges, and gives any maximum of the density on a bond between two like atoms of a non-metal or metalloid to those atoms.", "Electrons between the atoms, as in an electride, count as an atom's unless the density has a maximum there.", "The values leave out spin–orbit coupling.", "The remaining notes are on the crystal's structure and ground state.", "r²SCAN can give a metal moments that are too large, or that the real one lacks, and can choose the wrong order."], "values": {"mean_charges_e": {"Y": 1.57, "Ti": 0.83, "Sn": -1.64}, "charges_of_unlike_sites_e": {"Sn1": -1.85, "Sn2": -1.43}, "mean_basin_volumes_Å3": {"Y": 16.6, "Ti": 14.0, "Sn": 30.5}}, "structure": {"cell": {"a": 5.808, "c": 22.867}, "sites": [["Y", "3a", 0, 0, 0], ["Ti", "18h", 0.161, 0.839, 0.4379], ["Sn", "6c", 0, 0, 0.1288], ["Sn", "6c", 0, 0, 0.332]], "relaxed_in": "r²SCAN", "starting_structure": "a calculated one from the Open Quantum Materials Database"}, "ground_state": {"method": "r²SCAN", "program": "our DFT code", "energy_above_hull_meV_per_atom": 0, "magnetic_order": "ferromagnetic"}, "run_times": {"this_property": ["Our DFT code, r²SCAN single point with Bader charges (11 atoms, 784 k-points, spin-polarised): 40 s on 16 vCPUs (AMD EPYC)."]}}